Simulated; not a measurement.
{"formula": "Ag3Bi3SnSe8", "space_group": "R-3m", "property": "relaxed structure and formation energy", "method": {"name": "r²SCAN+rVV10", "program": "dft"}, "notes": ["A learned potential took the relaxation's first steps, and DFT finished it. No distortion of lower symmetry was looked for, except any that an order of spins or orbitals brings, so the crystal may be unstable against one.", "The hull is built from a list of measured and predicted phases of these elements, in the same method. Most of those were relaxed by a learned potential and then loosely by DFT, which in a few left the potential's cell as it was.", "In our tests the cohesive energies of 22 transition metals missed by 0.4 eV per atom on average, and a compound carries its elements' errors in proportion.", "Without spin–orbit coupling, which lowers free atoms of Tl, Pb, Bi and Po, the cohesive energy is too high.", "A label such as Se1 counts that element's sites, in the structure's order.", "Our list of phases has no other structure of this formula, so none was compared.", "r²SCAN+rVV10 puts Cu's and Ag's filled d levels too high, so such a compound's gap is typically 0.6 to 1.1 eV too narrow, and can close."], "caution": "Some of these results are doubtful; see the notes after them.", "values": {"formation_energy_eV_per_atom": -0.348, "energy_above_hull_meV_per_atom": 5, "cohesive_energy_eV_per_atom": 3.16, "band_gap_eV": 0.0, "states_at_fermi_level_per_eV_per_atom": 0.015, "unenhanced_sommerfeld_coefficient_mJ_per_K2_per_mol_of_atoms": 0.04, "density_g_per_cm3": 7.38, "volume_Å3_per_atom": 25.52, "magnetic_order": "none", "formation_energy_with_spin_orbit_eV_per_atom": -0.297, "band_gap_with_spin_orbit_eV": 0.0, "states_at_fermi_level_with_spin_orbit_per_eV_per_atom": 0.016, "dimensions_of_bonding": 3, "is_polar": false, "nearest_neighbours_Å": {"Sn–Se": 2.74, "Ag–Se": 2.82, "Bi–Se": 2.93}, "neighbours": {"Ag": "6 Se (4 at 2.82 and 2 at 2.84 Å) [AgSe₆ octahedron, angles 85 to 95°]", "Bi": "6 Se (2 at 2.93 and 4 at 2.95 Å) [BiSe₆ octahedron, angles 84 to 96°]", "Sn": "6 Se at 2.74 Å [SnSe₆ octahedron]", "Se1": "3 Ag at 2.84 Å and 3 Bi at 2.93 Å", "Se2": "1 Sn at 2.74 Å, 2 Ag at 2.82 Å and 2 Bi at 2.95 Å"}, "lowest_mixture_of_other_formulas": [{"formula": "AgBiSe2", "space_group": "R-3m", "share_of_atoms": 0.8, "formation_energy_eV_per_atom": -0.33, "structure_is_from": "the Materials Project"}, {"formula": "SnSe2", "space_group": "P-3m1", "share_of_atoms": 0.2, "formation_energy_eV_per_atom": -0.443, "structure_is_from": "the Materials Project"}], "energy_above_that_mixture_meV_per_atom": 5}, "structure": {"cell": {"a": 8.208, "c": 19.684}, "sites": [["Ag", "9d", 0.5, 0, 0.5], ["Bi", "9e", 0.5, 0, 0], ["Sn", "3a", 0, 0, 0], ["Se", "6c", 0, 0, 0.2458], ["Se", "18h", 0.1549, 0.8451, 0.0832]], "relaxed_in": "r²SCAN+rVV10", "before_relaxation": {"source": "a calculated one from the Alexandria database", "space_group": "R-3m", "cell": {"a": 8.303, "c": 20.027}, "sites": [["Ag", "9d", 0.5, 0, 0.5], ["Bi", "9e", 0.5, 0, 0], ["Sn", "3a", 0, 0, 0], ["Se", "6c", 0, 0, 0.2465], ["Se", "18h", 0.1546, 0.8454, 0.0825]]}}, "notes_on_the_results": {"notes": ["The values with spin–orbit coupling rest on a further run, with no atom moved. All the others leave it out. In our tests on four compounds of Pb, formation energies lay 0.12 eV per atom below measured enthalpies on average without the coupling, and 0.03 below with it. The coupling's change in the states at the Fermi level is only rough, above all near a band's edge, since its tetrahedra aren't corrected for the bands' curvature.", "The states at the Fermi level are averaged over about 0.1 eV. The mesh of k-points doesn't resolve so few, so they and the Sommerfeld coefficient are only rough.", "Through its 6 Se, Ag shares edges with 4 Ag, 4 Bi and 2 Sn, and corners with 6 Bi. Through its 6 Se, Bi shares edges with 4 Ag, 4 Bi and 2 Sn, and corners with 6 Ag. Through its 6 Se, Sn shares edges with 6 Ag and 6 Bi.", "The formation energy is relative to fcc Ag, rhombohedral Bi, grey Sn and trigonal Se.", "No lower state came from starting with parallel spins.", "Any gap is under 0.05 eV, as the valence and conduction bands touch or nearly do.", "With spin–orbit coupling any gap is at most 0.05 eV."], "on_the_method": {"known_error": "On compounds with a large volume per atom in our tests, it missed measured formation enthalpies by 0.06 eV per atom and volumes by 1.7% on average. Its competing phases and elements may have used any of our builds. Put on one zero, their energies agreed within 0.13 meV per atom in nine of ten, but about one magnetic run in fifty ended in another state."}}, "run_times": {"relaxation_and_ground_state": ["The learned potential PET-MAD, first guess at the structure, which DFT may not use (15 atoms): 9 s on 4 vCPUs (AMD EPYC).", "r²SCAN+rVV10 single point, 3 runs (15 atoms): from 15 s (108 k-points, light settings) to 22 s (128 k-points) on 4 vCPUs (AMD EPYC), summing to 58 s.", "r²SCAN+rVV10 single point, 3 runs (15 atoms): from 8 s (108 k-points, spin-polarised, light settings) to 11 s (6×6×6 k-mesh) on 16 vCPUs (AMD EPYC), summing to 29 s.", "r²SCAN+rVV10 relaxation, 2 runs (15 atoms): 12 s (4×4×4 k-mesh, 5 steps) and 12 s (5×5×5 k-mesh, 3 steps) on 16 vCPUs (AMD EPYC).", "r²SCAN+rVV10 single point with band energies, 3 runs (15 atoms, 5×5×5 k-mesh): from 10 s (bands at 19 k-points) to 31 s (bands at 247 k-points) on 16 vCPUs (AMD EPYC), summing to 60 s.", "r²SCAN+rVV10 single point with density of states (15 atoms, 4×4×4 k-mesh, 8×8×8 k-mesh for the density of states): 25 s on 16 vCPUs (AMD EPYC).", "r²SCAN+rVV10+SOC single point with density of states (15 atoms, 4×4×4 k-mesh, 8×8×8 k-mesh for the density of states): 5.3 min on 16 vCPUs (AMD EPYC).", "r²SCAN+rVV10+SOC single point with band energies (15 atoms, 4×4×4 k-mesh, bands at 9 k-points): 22 s on 16 vCPUs (AMD EPYC).", "Together these used 2.2 vCPU-hours."]}}